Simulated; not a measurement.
{"material": "amorphous Si₉₀Zr₁₀ oxynitride with 42% N", "nominal_atomic_percent": {"N": 26.17, "O": 36.14, "Si": 33.93, "Zr": 3.77}, "how_its_cells_were_made": "The learned potential PET-MAD-S 1.6 cooled 6 melts of about 100 atoms (starting temperature 3700 to 4300 K) at 82 to 95 K/ps, with its pressure corrected to DFT's, to 45% of their starting temperature, and then to 300 K in a few ps. VASP, in r²SCAN+rVV10 without spin, then relaxed each glass's atoms and volume at 0 K. Springs kept the hot anions from pairing. So fast a quench leaves more disorder than a real glass has, and the composition may really crystallise or unmix.", "cell": "Number 4 of 6. One cell's values scatter about the glass's.", "atoms_in_the_cell": {"N": 26, "O": 37, "Si": 34, "Zr": 4}, "structure": {"method": "A learned potential's quench, last relaxed in r²SCAN+rVV10 by our DFT code.", "cubic_cell_side_angstrom": 10.673, "positions_angstrom": {"N": [[0.98, 9.96, 2.21], [6.59, 1.18, 1.04], [4.32, 2.54, 5.32], [2.51, 0.69, 3.88], [7.53, 8.0, 2.49], [0.06, 10.56, 5.38], [3.44, 3.98, 7.71], [10.44, 0.28, 10.47], [8.05, 9.5, 5.2], [4.15, 7.15, 4.46], [1.87, 1.91, 6.36], [4.65, 1.53, 3.03], [6.91, 3.02, 3.34], [9.01, 10.42, 2.74], [0.48, 1.95, 3.54], [6.32, 10.09, 7.34], [9.03, 2.62, 1.9], [2.1, 8.89, 4.76], [6.89, 1.55, 8.94], [3.26, 8.56, 2.23], [3.93, 8.52, 7.1], [8.81, 1.53, 4.6], [9.51, 5.85, 8.54], [3.95, 0.58, 8.04], [4.52, 8.56, 9.92], [0.16, 5.44, 5.79]], "O": [[2.57, 4.32, 5.06], [4.5, 10.42, 5.39], [8.17, 5.36, 1.98], [0.06, 8.19, 6.55], [10.14, 4.61, 0.41], [4.9, 3.85, 1.57], [8.88, 3.35, 9.03], [1.93, 1.45, 1.13], [8.46, 4.06, 5.37], [1.25, 10.52, 7.96], [10.14, 8.21, 9.1], [8.63, 6.4, 4.4], [0.86, 4.43, 8.82], [5.32, 5.18, 6.12], [6.24, 10.16, 3.22], [7.52, 9.49, 10.67], [2.27, 7.15, 8.82], [2.31, 6.64, 6.21], [8.74, 0.49, 7.17], [7.97, 7.07, 10.37], [2.91, 4.26, 10.46], [6.23, 4.13, 8.46], [10.2, 4.63, 3.29], [10.36, 8.34, 3.83], [7.16, 3.57, 0.26], [6.88, 2.07, 6.17], [2.3, 9.81, 10.63], [6.23, 5.8, 3.75], [9.73, 8.29, 1.18], [2.55, 3.52, 2.44], [4.66, 10.36, 1.0], [7.98, 8.09, 7.8], [3.52, 5.94, 1.8], [4.74, 6.28, 8.46], [2.01, 2.13, 9.07], [1.81, 6.37, 3.6], [6.38, 7.6, 5.83]], "Si": [[9.45, 4.31, 1.87], [8.13, 8.23, 0.84], [3.63, 9.11, 0.56], [3.83, 7.64, 8.65], [9.95, 4.52, 9.44], [4.11, 1.08, 4.55], [1.62, 5.63, 5.04], [9.55, 1.44, 3.05], [7.26, 3.18, 9.35], [4.96, 4.87, 7.74], [4.58, 10.12, 7.03], [5.56, 0.5, 2.14], [2.33, 3.71, 9.04], [3.43, 4.38, 1.29], [9.08, 0.18, 5.54], [2.31, 9.65, 3.22], [5.54, 6.45, 5.11], [10.19, 9.2, 2.44], [7.69, 9.5, 3.46], [8.78, 7.28, 8.98], [7.66, 6.4, 3.11], [3.19, 7.94, 5.68], [7.33, 2.59, 1.58], [2.35, 1.03, 7.9], [9.56, 5.11, 4.77], [0.43, 8.9, 5.17], [7.69, 2.73, 4.86], [3.04, 3.2, 6.17], [1.16, 0.07, 0.65], [1.13, 1.16, 4.98], [1.93, 2.0, 2.63], [7.1, 1.0, 7.38], [3.21, 7.0, 2.98], [7.21, 8.78, 6.54]], "Zr": [[6.02, 10.58, 10.0], [0.63, 6.67, 7.73], [10.18, 10.22, 8.75], [5.02, 3.56, 3.56]]}}, "density": {"method": "The volume that VASP's r²SCAN+rVV10 gave after the learned potential's quench.", "known_error": "It was 4% from the measured density (root mean square) in 45 oxide glasses and dense films.", "g_per_cm3": 3.11}, "thermal_conductivity": {"method": "Calculated by the harmonic theory of Allen and Feldman, in r²SCAN+rVV10 without spin, by our plane-wave PAW DFT code. That relaxed the cell's atoms again at its volume, to 0.003 eV/Å, and found its force constants by perturbation theory, at 500 eV and Γ. They were interpolated to 4×4×4 wavevectors, with the long-ranged forces of the Born charges. A mode's diffusivity sums its couplings to the others by the heat flux, and we gave that sum's delta function a Gaussian's standard deviation of 1.6 meV, which is four spacings of the lower half of the modes. The modes have Bose–Einstein statistics, and the structure is frozen at every temperature. Anharmonicity, the long free paths of sound waves, any electrons' heat and a film's interfaces are left out.", "known_error": "It usually reads low, and it failed its check on films. For about 55 bulk oxide glasses at room temperature, it gave a median 0.8 of the measured value, and 0.65 to 1.1 for eight in ten. About a quarter of those were measured as diffusivities, which we multiplied by our own heat capacities. For 19 oxide and nitride films the median was 0.8 too, but that range was 0.5 to 1.6, and it predicted the changes between one laboratory's films no better than assuming none. In–Zn and In–Ga–Zn oxides read 0.45 to 0.75, and no oxide of Hf or Zr could be checked. Other temperatures are nearly unchecked, and the cold values can be much lower still, as Si₃N₄'s was at 100 K.", "at_300_k_w_per_m_k": 1.0, "along_x_y_and_z_at_300_k_w_per_m_k": [0.982, 0.995, 1.03], "by_temperature_w_per_m_k": {"100 K": 0.404, "150 K": 0.623, "200 K": 0.787, "250 K": 0.909, "300 K": 1.0, "400 K": 1.13, "500 K": 1.21, "600 K": 1.26}}, "dielectric_response": {"method": "Perturbation theory in r²SCAN+rVV10 by our DFT code, on a shifted 2×2×2 mesh, with the ions' part from the harmonic modes at Γ. One soft mode can dominate that part in a cell.", "known_error": "These weren't themselves checked against measurements. In 356 oxide cells both constants were a median 2% above those of a method in VASP, whose static constant erred by about 25% against measured oxides. That one was 1.6 to 1.8 times too high for five of nine films with much La or Zr, and only 0.4 to 0.6 of the four highest measured constants, those of Nb₂O₅, SrTa₂O₆, LaLuO₃ and a bismuth borate.", "electronic_dielectric_constant": 3.31, "static_dielectric_constant": 7.23, "mean_born_charges_e": {"N": -2.26, "O": -1.92, "Si": 3.32, "Zr": 4.3}}, "run_times": ["r²SCAN+rVV10 relaxation, perturbation theory with a field and Allen–Feldman sums in our DFT code (101 atoms): 377 s on 16 vCPUs (AMD EPYC)."]}